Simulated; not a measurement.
{"formula": "BaYPd2As2", "space_group": "P-3m1", "property": "surface energy and work function", "of": {"face": "(1 0 -1 0)", "termination": "PdAs, with BaY at 1.25 Å beneath it as cut"}, "method": {"name": "r²SCAN on a slab", "program": "dft", "known_error": "In our r²SCAN tests, work functions were 0.2 eV too low on average and up to 0.7 (37 faces of 16 crystals), and five elements' mean surface energies within 21% of measurement; compounds' are untested."}, "notes": ["The surface stress is rough: in our test on one face of a metal, it went from 0.8 to 1.9 N/m with the mesh and the thickness.", "The cut breaks 10.9 Pd–As (2.50 Å), 5.4 Ba–As (3.45 Å), 5.4 Y–As (3.12 Å) and 5.4 Y–Pd (3.10 Å) bonds per nm², for the two new faces together.", "The slab is bare and stoichiometric. A learned potential (PET-OMat) chose its cut and starting positions, from which r²SCAN relaxed it. A reconstruction may have been missed, and no other thickness was tried."], "caution": "Some of these results are doubtful; see the notes after them.", "values": {"surface_energy_J_per_m2": 1.06, "work_function_eV": 4.07, "tensile_surface_stress_averaged_over_directions_N_per_m": 0.5, "outer_atoms_move_out_from_slab_middle_A": {"Pd": -0.24, "As": -0.09}}, "structure": {"cell": {"a": 4.329, "c": 8.512}, "sites": [["Ba", "1a", 0, 0, 0], ["Y", "1b", 0, 0, 0.5], ["Pd", "2d", "1/3", "2/3", 0.2851], ["As", "2d", "1/3", "2/3", 0.7202]], "relaxed_in": "r²SCAN", "starting_structure": "a calculated one from the Alexandria database", "slab": {"atoms": 24, "thickness_A": 15.0, "surface_cell": {"a": 4.33, "b": 8.51, "gamma": 90.0}}}, "ground_state": {"method": "r²SCAN", "program": "dft", "energy_above_hull_meV_per_atom": 0, "magnetic_order": "none"}, "notes_on_the_results": {"notes": ["Those differ slightly, which adds to the error of any difference between the runs, and can by itself fail a check.", "Relaxing forms new Pd–As bonds of 2.56 Å in place of severed ones."]}, "run_times": {"this_property": ["The learned potential PET-OMat, first guess at the structure, which DFT may not use (6 atoms): 12 s on 4 vCPUs (AMD EPYC).", "The learned potential PET-OMat, screening and relaxations of candidate slabs, 3 runs (at most 112 atoms): from 29 s (1 face) to 2.4 min (12 faces) on 16 vCPUs, summing to 3.5 min.", "r²SCAN relaxation in a fixed cell, 3 runs (cell with vacuum): from 39 s (24 atoms, 45 k-points, 5 steps) to 66 s (30 atoms, 36 k-points, 7 steps) on 16 vCPUs (AMD EPYC), summing to 2.5 min.", "r²SCAN single point, 3 runs: from 17 s (12 atoms, 832 k-points) to 40 s (30 atoms, 65 k-points, cell with vacuum) on 16 vCPUs (AMD EPYC), summing to 91 s.", "r²SCAN single point, 2 runs (6 atoms): 1.7 min (1,560 k-points) and 1.7 min (1,638 k-points) on 4 vCPUs (AMD EPYC).", "r²SCAN single point (24 atoms, 104 k-points, cell with vacuum): 75 s on 16 vCPUs (AMD EPYC).", "Together these used 2.6 vCPU-hours.", "These runs were for 3 cuts of its faces together."]}}